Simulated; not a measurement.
{"formula": "La7Ag2Te2", "space_group": "Imm2", "property": "relaxed structure and formation energy", "method": {"name": "r²SCAN", "program": "dft", "known_error": "On alloys and other crystals with few anions or none in our tests, it missed measured formation enthalpies by 0.05 eV per atom and volumes by 1.5% on average. Its competing phases and elements may have used any of our builds. Put on one zero, their energies agreed within 0.13 meV per atom in nine of ten, but about one magnetic run in fifty ended in another state."}, "notes": ["A learned potential took the relaxation's first steps, and DFT finished it. No distortion of lower symmetry was looked for, except any that an order of spins or orbitals brings, so the crystal may be unstable against one.", "The values with spin–orbit coupling rest on a further run, with no atom moved and the spins started along c. All the others leave it out.", "The hull is built from a list of measured and predicted phases of these elements, in the same method. Most of those were relaxed by a learned potential and then loosely by DFT, which in a few left the potential's cell as it was.", "In our tests the cohesive energies of 22 transition metals missed by 0.4 eV per atom on average, and a compound carries its elements' errors in proportion.", "The states at the Fermi level are averaged over about 0.1 eV.", "A label such as La1 counts that element's sites, in the structure's order.", "The formation energy is relative to double hcp La, fcc Ag and trigonal Te.", "Our list of phases has no other structure of this formula, so none was compared.", "r²SCAN can give a metal moments that are too large, or that the real one lacks, and can choose the wrong order."], "caution": "Some of these results are doubtful; see the notes after them.", "structure": {"cell": {"a": 4.256, "b": 17.106, "c": 10.2}, "sites": [["La", "2a", 0, 0, 0], ["La", "4d", 0, 0.119, 0.4104], ["La", "4d", 0, 0.317, 0.6149], ["La", "4d", 0, 0.3589, 0.2451], ["Ag", "4d", 0, 0.2411, 0.9178], ["Te", "2a", 0, 0, 0.6717], ["Te", "2b", 0, 0.5, 0.7534]], "relaxed_in": "r²SCAN", "before_relaxation": {"source": "a guess, made by putting other elements into another crystal's structure, and relaxing or resizing it with learned potentials", "space_group": "Imm2", "cell": {"a": 4.273, "b": 16.841, "c": 10.163}, "sites": [["La", "2a", 0, 0, 0], ["La", "4d", 0, 0.1195, 0.4059], ["La", "4d", 0, 0.3203, 0.6074], ["La", "4d", 0, 0.3597, 0.2406], ["Ag", "4d", 0, 0.2403, 0.9119], ["Te", "2a", 0, 0, 0.6707], ["Te", "2b", 0, 0.5, 0.75]]}}, "values": {"formation_energy_eV_per_atom": -0.726, "energy_above_hull_meV_per_atom": 40, "cohesive_energy_eV_per_atom": 4.16, "band_gap_eV": 0.0, "states_at_fermi_level_per_eV_per_atom": 0.74, "unenhanced_sommerfeld_coefficient_mJ_per_K2_per_mol_of_atoms": 1.74, "density_g_per_cm3": 6.45, "volume_Å3_per_atom": 33.75, "magnetic_order": "antiferromagnetic", "kind_of_order_is_decided_in_this_method": true, "net_moment_μB_per_formula_unit": 0.0, "formation_energy_with_spin_orbit_eV_per_atom": -0.725, "band_gap_with_spin_orbit_eV": 0.0, "states_at_fermi_level_with_spin_orbit_per_eV_per_atom": 0.74, "dimensions_of_bonding": 3, "is_polar": true, "nearest_neighbours_Å": {"La–Ag": 3.09, "La–Te": 3.3}, "neighbours": {"La1": "3 Te at 3.35 Å, 10 La (4 at 3.96, 4 at 4.14 and 2 at 4.26 Å) and 2 Ag at 4.21 Å", "La2": "2 Ag at 3.20 Å, 3 Te at 3.35 Å and 6 La at 3.85 to 4.07 Å", "La3": "3 Ag (2 at 3.09 and 1 at 3.35 Å), 1 Te at 3.44 Å and 8 La at 3.84 to 3.98 Å", "La4": "3 Ag (2 at 3.25 and 1 at 3.90 Å), 2 Te at 3.30 Å and 9 La at 3.84 to 4.26 Å", "Ag": "8 La (7 at 3.09 to 3.35 and 1 at 3.90 Å)", "Te1": "7 La (4 at 3.30 and 3 at 3.35 Å)", "Te2": "8 La (6 at 3.35 and 2 at 3.44 Å)"}, "lowest_mixture_of_other_formulas": [{"formula": "La2Ag", "space_group": "Pnma", "share_of_atoms": 0.545, "formation_energy_eV_per_atom": -0.181, "structure_is_by_analogy": true}, {"formula": "LaTe", "space_group": "Fm-3m", "share_of_atoms": 0.364, "formation_energy_eV_per_atom": -1.836, "structure_is_from": "the Materials Project"}, {"formula": "La", "share_of_atoms": 0.091}], "energy_above_that_mixture_meV_per_atom": 40}, "notes_on_the_results": {"notes": ["Through its 1 to 3 Te, each La shares a face with 0 to 1 La, edges with 0 to 2 La, and corners with 7 to 16 La (La–Te–La 69 to 154°). That count leaves out Ag.", "The relaxed crystal is itself among the listed phases, one built by analogy with a form of Er₇Ag₂Te₂.", "In its magnetic order, a distortion strains the crystal by up to 0.3% and shifts atoms by up to 0.06 Å, which is averaged out in the structure that is given."]}, "run_times": {"relaxation_and_ground_state": ["The learned potential PET-MAD, first guess at the structure, which DFT may not use (11 atoms): 17 s on 4 vCPUs (AMD EPYC).", "r²SCAN single point, 2 runs (11 atoms): 27 s (128 k-points, light settings) and 49 s (40 k-points, spin-polarised) on 4 vCPUs (AMD EPYC).", "r²SCAN single point, 7 runs (spin-polarised): from 33 s (11 atoms, 128 k-points, light settings) to 5.1 min (22 atoms, 64 k-points, light settings) on 16 vCPUs (AMD EPYC), summing to 19 min.", "r²SCAN relaxation, 2 runs (spin-polarised, 5 steps): 64 s (11 atoms, 135 k-points) and 2.6 min (22 atoms, 80 k-points) on 16 vCPUs (AMD EPYC).", "r²SCAN single point with band energies (22 atoms, 144 k-points, bands at 131 k-points, spin-polarised): 8.7 min on 16 vCPUs (AMD EPYC).", "r²SCAN single point with density of states (22 atoms, 40 k-points, 320-point k-mesh for the density of states, spin-polarised): 3.7 min on 16 vCPUs (AMD EPYC).", "r²SCAN+SOC single point with density of states (22 atoms, 40 k-points, 320-point k-mesh for the density of states): 10 min on 16 vCPUs (AMD EPYC).", "Together these used 12 vCPU-hours."]}}